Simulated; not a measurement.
{"formula": "Cs3VO2(SO4)2", "space_group": "P2/c", "property": "Bader charges", "method": {"name": "r²SCAN, with Bader's analysis of the density", "program": "our DFT code", "known_error": "In our tests on over 100 crystals, our DFT code's and VASP's mean charges of an element differed by 0.01 e in the median, and by about 0.3 e at most, in perchlorates, where our DFT code's match a calculation with all the electrons."}, "notes": ["Sites are numbered by element in the order of the structure's list, and are given only where an element's atoms differ by 0.05 e or more.", "A Bader charge is not an oxidation state: in a salt it's usually smaller, and in an alloy it also counts how the atoms share the space.", "Our own script averages the atoms' charges, and gives any maximum of the density on a bond between two like atoms of a non-metal or metalloid to those atoms.", "The remaining notes are on the crystal's structure and ground state.", "In a chromate or an alkali metal's vanadate, the gap in r²SCAN can be too wide, as four were by 15 to 23% in our tests."], "values": {"mean_charges_e": {"Cs": 0.92, "V": 2.22, "S": 4.04, "O": -1.31}, "charges_of_unlike_sites_e": {"O1": -1.43, "O2": -1.39, "O3": -1.44, "O4": -1.43, "O5": -1.44, "O6": -1.35, "O7": -1.36, "O8": -1.44, "O9": -0.91, "O10": -0.88}, "mean_basin_volumes_Å3": {"Cs": 36.4, "V": 7.6, "S": 3.7, "O": 17.9}}, "structure": {"cell": {"a": 12.153, "b": 8.791, "c": 12.681, "beta": 110.1}, "sites": [["Cs", "2e", 0, 0.1164, 0.25], ["Cs", "2f", 0.5, 0.3144, 0.25], ["Cs", "4g", 0.0127, 0.2858, 0.9523], ["Cs", "4g", 0.3817, 0.151, 0.8554], ["V", "4g", 0.3229, 0.3231, 0.4746], ["S", "4g", 0.1835, 0.4859, 0.2983], ["S", "4g", 0.238, 0.0252, 0.5611], ["O", "4g", 0.1338, 0.4133, 0.1893], ["O", "4g", 0.1524, 0.397, 0.3876], ["O", "4g", 0.1582, 0.001, 0.1239], ["O", "4g", 0.1511, 0.355, 0.7973], ["O", "4g", 0.191, 0.039, 0.9475], ["O", "4g", 0.2401, 0.2009, 0.5492], ["O", "4g", 0.3157, 0.4675, 0.3459], ["O", "4g", 0.3576, 0.0252, 0.1222], ["O", "4g", 0.3961, 0.1921, 0.4374], ["O", "4g", 0.4109, 0.4154, 0.5797]], "relaxed_in": "r²SCAN", "starting_structure": "a calculated one from the Materials Cloud three-dimensional crystals database, as copied in the data set Massive Atomic Diversity"}, "ground_state": {"method": "r²SCAN", "program": "our DFT code", "energy_above_hull_meV_per_atom": 6, "magnetic_order": "none"}, "notes_on_the_results": {"notes": ["The basins leave out 5% of the cell, where the density is under 0.001 electrons per bohr³."]}, "run_times": {"this_property": ["Our DFT code, r²SCAN single point with Bader charges (64 atoms, 36 k-points): 81 s on 16 vCPUs (Intel Xeon)."]}}